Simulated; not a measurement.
{"material": "amorphous SiO₂/largely crystalline HfO₂ with an oxide layer of Pm", "family": "dipole layers between amorphous silica and largely crystalline hafnia", "design": {"dopant": "Pm", "codopant": null, "share": 50}, "added_cations_1e14_per_cm2": {"Pm": 7.26}, "method": "Learned potentials made this structure. NEP89 quenched the two films, and PET-MAD relaxed them, and then, with every mass set to 25 u, melted the middle of the stack at 5000 K, held it at 3200 K for 4.5 ps, cooled it to 1400 K in 9 ps and then to 100 K, and relaxed it. r²SCAN in our DFT code at 500 eV (PAW, Γ point, dipole correction) then relaxed it for up to 12 steps, towards 0.12 eV/Å. Atoms tagged 0 stayed where the potentials put them, and those tagged 2 moved as one body. The undoped stacks' and crystalline oxides' values were calculated beforehand in our DFT code, with the same PAW files. A threshold shift is the vacuum step of a blank, which is the same stack with a layer of HfO₂, less this stack's. The learned potential is poor for open 4f shells, so it melted La in place of Pm, and only the DFT relaxation tells the two apart. There Pm is trivalent, with its 4f electrons held in the core, so their levels are left out of the gap.", "check_against_measurements": "This method missed its check: for six elements, differences between mean shifts were 0.32 V off, where 0.25 was allowed and predicting no change gives 0.44. That supports a large change's direction, and not its size. The other quantities are unchecked. No measured shift was compared for Pm.", "limits": "There is no silicon channel, gate metal or fixed charge, and the layer was put at the interface by hand. The potentials have no explicit long-range electrostatics. PET-MAD's energies favour large dipoles more than r²SCAN's do, so it probably exaggerates differences between layers. The slab's free faces can set its gap. The melt's height is fixed by an assumed volume for each oxide, which the added thickness mostly repeats.", "note": "This is one small glass. Its step scatters from glass to glass by 0.6 to 1.2 V, depending on the layer, so only the mean of many is a prediction. A state's shares are as our DFT code divides it among the atoms, and another division would give other shares.", "caution": "Some of these results are doubtful; see the notes after them.", "zero_of_the_shifts": "The blank only adds HfO₂ to HfO₂, which should shift nothing, yet its vacuum step lies 0.26 ± 0.05 V from that of the stack with no layer, for an unknown cause. So the zero of these shifts is unsure by about that much, and those from the blank were mostly more negative than the measured ones.", "threshold_shift_of_all_cells_V": {"mean": -0.532, "standard_error": 0.08, "cells": 127, "mean_from_the_stack_with_no_layer": -0.267}, "r2SCAN": {"vacuum_step_hafnia_less_silica_eV": -2.027, "slab_gap_eV": 3.908, "highest_filled_state_shares": {"O": 0.94, "Si": 0.02, "Hf": 0.0, "Pm": 0.04}, "lowest_empty_state_shares": {"O": 0.45, "Si": 0.0, "Hf": 0.5, "Pm": 0.04}, "threshold_shift_V": 0.612, "largest_force_left_eV_per_angstrom": 0.091, "dopants": {"Pm": {"effective_coordination_number": 5.1, "oxygen_bond_angstrom": 2.352, "share_of_its_oxygens_on_Si": 0.39, "share_of_its_oxygens_on_Hf": 0.43}}, "Si_O_Si_bridges": 44, "oxygens_on_one_Si": 8, "O_O_bonds": 0}, "structure_from_the_learned_potentials": {"cell_angstrom": [10.5, 10.5, 29.0], "elements": "O O O O O Si Si O Si Si Si O Si Si O O O Si O Si Si O O Si Si Si O O O O O Si O O O O O O O O Si O O O Si O O O O O O O O Si O O O Si Si O Si Si Si O Si O Si O O O O O Hf O O O Hf O Hf O O O O O O O Hf O O O Hf Hf O O O O Hf O O O O O O Hf Hf O Hf O Hf O O Hf O O Hf Hf O O Hf O Hf O Hf O Hf O Hf O O Hf O Hf O O Hf O O O O O O O Hf Hf O O Pm O Pm O O Pm Pm O O O Pm O O O O Pm Pm Pm", "tags": "10101100000011110010110100110001001100111010000101011100101101001011011021122222121211221221222121211111111222211122211221121112221212122121121111111111111111111111", "positions_angstrom": [[0.33, 6.804, 11.066], [6.463, 9.793, 5.036], [8.443, 6.573, 12.06], [7.145, 3.904, 5.417], [7.418, 8.094, 14.188], [9.129, 1.019, 8.703], [5.062, 9.721, 5.874], [4.737, 3.018, 5.96], [2.286, 0.317, 5.954], [1.471, 7.931, 7.223], [6.609, 5.971, 8.31], [3.157, 4.156, 7.69], [4.323, 6.024, 13.225], [9.712, 5.662, 11.468], [1.246, 7.979, 8.82], [4.53, 4.62, 14.021], [5.326, 6.929, 7.935], [5.747, 4.28, 6.152], [4.984, 7.229, 14.134], [3.699, 2.698, 7.15], [1.667, 7.173, 10.166], [4.835, 4.194, 9.949], [3.79, 0.089, 5.318], [5.92, 4.941, 10.87], [8.681, 3.822, 5.985], [6.807, 9.943, 8.304], [9.223, 10.377, 9.89], [2.402, 7.994, 15.37], [4.597, 8.189, 5.765], [6.177, 4.528, 7.703], [0.676, 4.201, 8.329], [4.201, 2.716, 9.824], [8.748, 3.639, 7.605], [8.982, 10.395, 5.097], [2.326, 5.732, 9.733], [6.81, 5.861, 9.89], [1.889, 9.407, 6.666], [8.011, 6.479, 7.589], [9.656, 2.321, 9.512], [7.515, 0.959, 8.403], [2.157, 4.338, 8.964], [4.516, 2.015, 8.369], [7.295, 1.069, 11.423], [9.978, 0.842, 7.314], [9.97, 1.032, 5.698], [5.452, 10.163, 7.414], [8.366, 7.775, 5.274], [2.588, 3.054, 9.939], [2.732, 6.909, 6.971], [5.794, 8.949, 16.19], [0.962, 0.732, 5.09], [5.168, 2.243, 16.248], [5.909, 2.151, 13.5], [5.824, 8.533, 14.574], [9.45, 2.54, 5.338], [2.49, 1.681, 6.828], [8.262, 9.242, 12.032], [7.912, 9.303, 5.615], [7.879, 10.178, 10.806], [6.765, 9.427, 9.83], [9.066, 6.73, 6.329], [8.524, 7.938, 12.932], [4.341, 6.862, 6.626], [4.889, 5.607, 5.72], [6.232, 2.18, 11.935], [9.337, 5.275, 5.647], [9.707, 3.821, 8.909], [4.779, 1.915, 11.129], [0.046, 7.358, 6.659], [5.177, 5.962, 11.861], [9.326, 4.881, 10.066], [7.828, 9.237, 7.249], [9.573, 9.289, 22.424], [1.621, 9.094, 19.581], [6.557, 0.525, 18.023], [0.186, 0.539, 22.144], [6.905, 7.538, 23.514], [5.753, 2.289, 23.954], [4.314, 2.287, 22.434], [2.945, 9.28, 23.896], [9.271, 9.325, 20.281], [0.501, 5.789, 23.96], [9.276, 3.906, 18.302], [5.754, 5.792, 23.954], [5.042, 5.704, 16.541], [9.263, 2.299, 20.342], [6.906, 4.039, 23.52], [2.944, 5.784, 23.908], [1.305, 0.693, 18.247], [0.187, 4.037, 22.147], [9.571, 2.289, 22.426], [2.915, 7.561, 19.887], [2.908, 0.537, 21.949], [5.434, 4.037, 22.138], [2.945, 2.279, 23.913], [4.05, 7.612, 18.25], [9.572, 5.789, 22.422], [1.536, 2.255, 20.224], [0.502, 2.286, 23.964], [0.394, 5.898, 16.547], [4.006, 4.01, 18.341], [4.043, 2.2, 20.144], [6.723, 2.266, 19.912], [5.282, 2.284, 18.325], [0.02, 5.545, 18.473], [1.282, 3.867, 18.294], [10.441, 9.509, 18.547], [5.435, 7.535, 22.128], [4.316, 5.785, 22.433], [2.911, 7.525, 21.948], [8.192, 2.293, 23.892], [7.984, 7.471, 19.814], [6.791, 9.258, 19.884], [4.08, 5.775, 20.266], [1.654, 7.534, 23.533], [1.652, 4.034, 23.54], [8.161, 4.039, 21.935], [6.546, 4.014, 18.098], [5.362, 5.753, 18.479], [8.161, 0.543, 21.934], [6.902, 0.54, 23.517], [6.82, 5.736, 20.029], [2.769, 0.515, 19.797], [8.193, 9.29, 23.884], [2.697, 4.007, 19.812], [9.331, 5.721, 20.247], [7.816, 0.545, 19.804], [2.909, 4.027, 21.956], [0.503, 9.287, 23.961], [4.318, 9.285, 22.426], [2.746, 6.284, 13.279], [1.654, 0.535, 23.535], [8.259, 2.584, 15.235], [0.189, 7.54, 22.139], [7.859, 4.0, 19.794], [5.754, 9.289, 23.947], [8.193, 5.793, 23.886], [9.535, 7.522, 18.404], [8.164, 7.537, 21.932], [4.09, 9.321, 20.294], [6.711, 7.42, 18.189], [5.432, 0.539, 22.132], [0.094, 2.28, 18.821], [5.509, 9.18, 18.283], [9.245, 0.671, 18.356], [2.559, 8.113, 11.079], [6.504, 4.299, 15.406], [0.187, 9.246, 16.634], [3.421, 2.338, 13.96], [5.509, 9.929, 13.893], [1.634, 5.987, 19.591], [2.803, 5.738, 15.794], [9.186, 7.503, 15.952], [6.727, 3.721, 11.6], [8.409, 5.515, 15.287], [9.935, 8.037, 13.708], [1.785, 8.473, 13.155], [1.953, 3.594, 15.018], [2.331, 0.319, 14.21], [4.005, 0.342, 18.17], [10.169, 4.648, 12.604], [10.074, 3.991, 14.764], [2.453, 9.994, 16.257], [6.83, 0.847, 15.361]]}, "structure_after_r2SCAN": {"cell_angstrom": [10.5, 10.5, 29.0], "elements": "O O O O O Si Si O Si Si Si O Si Si O O O Si O Si Si O O Si Si Si O O O O O Si O O O O O O O O Si O O O Si O O O O O O O O Si O O O Si Si O Si Si Si O Si O Si O O O O O Hf O O O Hf O Hf O O O O O O O Hf O O O Hf Hf O O O O Hf O O O O O O Hf Hf O Hf O Hf O O Hf O O Hf Hf O O Hf O Hf O Hf O Hf O Hf O O Hf O Hf O O Hf O O O O O O O Hf Hf O O Pm O Pm O O Pm Pm O O O Pm O O O O Pm Pm Pm", "tags": "10101100000011110010110100110001001100111010000101011100101101001011011021122222121211221221222121211111111222211122211221121112221212122121121111111111111111111111", "positions_angstrom": [[0.432, 6.686, 11.111], [6.463, 9.793, 5.036], [8.496, 6.451, 11.972], [7.145, 3.904, 5.417], [7.568, 7.758, 14.173], [9.14, 0.974, 8.715], [5.062, 9.721, 5.874], [4.737, 3.018, 5.96], [2.286, 0.317, 5.954], [1.471, 7.931, 7.223], [6.609, 5.971, 8.31], [3.157, 4.156, 7.69], [4.42, 5.729, 13.178], [9.794, 5.545, 11.484], [1.244, 7.942, 8.826], [4.554, 4.272, 13.891], [5.326, 6.929, 7.935], [5.747, 4.28, 6.152], [5.049, 6.903, 14.156], [3.699, 2.698, 7.15], [1.72, 7.124, 10.15], [4.863, 4.111, 9.974], [3.79, 0.089, 5.318], [6.009, 4.807, 10.849], [8.681, 3.822, 5.985], [6.807, 9.943, 8.304], [9.236, 10.31, 9.881], [2.152, 7.429, 15.336], [4.597, 8.189, 5.765], [6.177, 4.528, 7.703], [0.676, 4.201, 8.329], [4.189, 2.657, 9.844], [8.748, 3.639, 7.605], [8.982, 10.395, 5.097], [2.382, 5.7, 9.706], [6.862, 5.76, 9.87], [1.889, 9.407, 6.666], [8.011, 6.479, 7.589], [9.685, 2.275, 9.503], [7.522, 0.947, 8.429], [2.162, 4.307, 8.958], [4.516, 2.015, 8.369], [7.309, 0.953, 11.417], [9.978, 0.842, 7.314], [9.97, 1.032, 5.698], [5.452, 10.163, 7.414], [8.366, 7.775, 5.274], [2.583, 3.016, 9.922], [2.732, 6.909, 6.971], [5.879, 8.567, 16.096], [0.962, 0.732, 5.09], [5.041, 1.73, 16.067], [5.922, 1.911, 13.506], [5.96, 8.176, 14.497], [9.45, 2.54, 5.338], [2.49, 1.681, 6.828], [8.266, 9.116, 12.011], [7.912, 9.303, 5.615], [7.891, 10.074, 10.792], [6.771, 9.362, 9.804], [9.066, 6.73, 6.329], [8.592, 7.796, 12.85], [4.341, 6.862, 6.626], [4.889, 5.607, 5.72], [6.224, 2.036, 11.932], [9.337, 5.275, 5.647], [9.724, 3.773, 8.899], [4.769, 1.812, 11.128], [0.046, 7.358, 6.659], [5.33, 5.834, 11.87], [9.374, 4.79, 10.096], [7.828, 9.237, 7.249], [9.449, 8.68, 22.237], [1.509, 8.475, 19.333], [6.435, 0.028, 17.879], [0.062, -0.07, 21.958], [6.781, 6.93, 23.328], [5.629, 1.68, 23.767], [4.19, 1.678, 22.248], [2.821, 8.672, 23.71], [9.158, 8.686, 20.097], [0.377, 5.18, 23.773], [9.173, 3.322, 18.121], [5.63, 5.183, 23.767], [4.891, 5.101, 16.39], [9.143, 1.71, 20.166], [6.782, 3.431, 23.333], [2.82, 5.175, 23.721], [1.184, 0.102, 18.091], [0.063, 3.428, 21.961], [9.447, 1.68, 22.24], [2.804, 6.969, 19.697], [2.784, -0.072, 21.762], [5.31, 3.428, 21.952], [2.821, 1.671, 23.726], [3.949, 7.048, 18.074], [9.448, 5.18, 22.236], [1.42, 1.657, 20.06], [0.378, 1.678, 23.777], [0.387, 5.24, 16.312], [3.893, 3.416, 18.188], [3.934, 1.574, 19.951], [6.599, 1.724, 19.771], [5.178, 1.746, 18.175], [-0.081, 4.95, 18.248], [1.166, 3.265, 18.134], [10.296, 8.918, 18.366], [5.311, 6.926, 21.942], [4.192, 5.176, 22.247], [2.787, 6.916, 21.762], [8.068, 1.684, 23.705], [7.882, 6.88, 19.601], [6.694, 8.698, 19.693], [3.958, 5.184, 20.088], [1.53, 6.926, 23.347], [1.528, 3.425, 23.353], [8.037, 3.43, 21.748], [6.448, 3.434, 17.898], [5.235, 5.19, 18.298], [8.037, -0.066, 21.748], [6.778, -0.069, 23.331], [6.713, 5.144, 19.857], [2.658, -0.086, 19.608], [8.069, 8.681, 23.698], [2.569, 3.427, 19.623], [9.235, 5.15, 20.04], [7.688, -0.004, 19.629], [2.785, 3.418, 21.769], [0.379, 8.678, 23.774], [4.194, 8.676, 22.239], [2.846, 6.014, 13.174], [1.53, -0.074, 23.349], [8.248, 2.109, 15.145], [0.065, 6.931, 21.953], [7.756, 3.431, 19.601], [5.63, 8.68, 23.761], [8.069, 5.184, 23.7], [9.41, 6.924, 18.105], [8.04, 6.928, 21.746], [3.962, 8.73, 20.126], [6.556, 6.837, 18.05], [5.308, -0.07, 21.946], [-0.017, 1.69, 18.653], [5.413, 8.622, 18.108], [9.118, 0.086, 18.204], [2.621, 8.053, 11.06], [6.471, 3.809, 15.286], [0.017, 8.82, 16.445], [3.529, 1.832, 14.124], [5.72, 9.575, 13.783], [1.524, 5.404, 19.371], [2.746, 5.217, 15.492], [9.466, 6.923, 15.635], [6.769, 3.559, 11.595], [8.342, 4.999, 15.19], [10.034, 7.881, 13.577], [1.831, 8.123, 13.12], [1.898, 3.13, 14.832], [2.475, -0.216, 14.233], [3.856, -0.297, 17.949], [10.204, 4.557, 12.666], [10.005, 3.517, 14.645], [2.275, 9.404, 16.222], [6.788, 0.436, 15.31]]}, "notes_on_the_results": {"known_limit": "Where our DFT code holds a lanthanide's 4f shell in the core, it uses pslibrary's PAW files with an added f projector. That projector was set by agreement with VASP, so a repeat in VASP isn't wholly independent. "}, "run_times": ["melt and quench of 2 cells with the learned potential PET-MAD, 64 runs (164 atoms): 2,072 to 5,028 s each on 4 vCPUs (AMD EPYC, Intel Xeon).", "r²SCAN relaxation in our DFT code, 128 runs (164 atoms): 156 to 1,005 s each on 16 vCPUs (AMD EPYC, Intel Xeon).", "HSE06 single point in our DFT code, 4 runs (164 atoms): 430 to 716 s each on 16 vCPUs (AMD EPYC, Intel Xeon)."]}